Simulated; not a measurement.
{"material": "amorphous SiO₂/largely crystalline HfO₂ with an oxide layer of 75% W and 25% Lu", "family": "dipole layers between amorphous silica and largely crystalline hafnia", "design": {"dopant": "Lu", "codopant": "W", "share": 75}, "added_cations_1e14_per_cm2": {"Lu": 1.81, "W": 5.44}, "method": "Learned potentials made this structure. NEP89 quenched the two films, and PET-MAD relaxed them, and then, with every mass set to 25 u, melted the middle of the stack at 5000 K, held it at 3200 K for 4.5 ps, cooled it to 1400 K in 9 ps and then to 100 K, and relaxed it. r²SCAN at 500 eV (PAW, Γ point, dipole correction) then relaxed it for up to 12 steps, towards 0.12 eV/Å. Atoms tagged 0 stayed where the potentials put them, and those tagged 2 moved as one body. The undoped stacks' and crystalline oxides' values were calculated beforehand in the DFT code, with the same PAW files. A threshold shift is the vacuum step of a blank, which is the same stack with a layer of HfO₂, less this stack's.", "check_against_measurements": "This method missed its check: for six elements, differences between mean shifts were 0.32 V off, where 0.25 was allowed and predicting no change gives 0.44. That supports a large change's direction, and not its size. The other quantities are unchecked. No measured shift was compared for Lu. No measured shift was compared for W.", "limits": "There is no silicon channel, gate metal or fixed charge, and the layer was put at the interface by hand. The potentials have no explicit long-range electrostatics. PET-MAD's energies favour large dipoles more than r²SCAN's do, so it probably exaggerates differences between layers. The slab's free faces can set its gap. The melt's height is fixed by an assumed volume for each oxide, which the added thickness mostly repeats.", "note": "This is one small glass. Its step scatters from glass to glass by 0.6 to 1.2 V, depending on the layer, so only the mean of many is a prediction. A state's shares are as the DFT code divides it among the atoms, and another division would give other shares.", "zero_of_the_shifts": "The blank only adds HfO₂ to HfO₂, which should shift nothing, yet its vacuum step lies 0.26 ± 0.05 V from that of the stack with no layer, for an unknown cause. So the zero of these shifts is unsure by about that much, and those from the blank were mostly more negative than the measured ones. This layer's mean shift is negative from the blank and positive from the stack with no layer, so the calculation doesn't show which way it moves a threshold.", "threshold_shift_of_all_cells_V": {"mean": -0.038, "standard_error": 0.074, "cells": 126, "mean_from_the_stack_with_no_layer": 0.243}, "r2SCAN": {"vacuum_step_hafnia_less_silica_eV": -1.305, "slab_gap_eV": 2.949, "highest_filled_state_shares": {"O": 0.92, "Si": 0.03, "Hf": 0.0, "Lu": 0.05, "W": 0.0}, "lowest_empty_state_shares": {"O": 0.41, "Si": 0.0, "Hf": 0.02, "Lu": 0.0, "W": 0.57}, "threshold_shift_V": 0.039, "largest_force_left_eV_per_angstrom": 0.081, "dopants": {"Lu": {"effective_coordination_number": 5.59, "oxygen_bond_angstrom": 2.221, "share_of_its_oxygens_on_Si": 0.45, "share_of_its_oxygens_on_Hf": 0.09}, "W": {"effective_coordination_number": 4.12, "oxygen_bond_angstrom": 1.802, "share_of_its_oxygens_on_Si": 0.16, "share_of_its_oxygens_on_Hf": 0.36}}, "Si_O_Si_bridges": 44, "oxygens_on_one_Si": 8, "O_O_bonds": 0}, "structure_from_the_learned_potentials": {"cell_angstrom": [10.5, 10.5, 30.0], "elements": "O O Si O O O O O O Si Si O Si Si Si O O O Si O O O Si O O O Si Si O O Si O O O Si O Si O O Si O O O O O Si O Si O Si Si O O Si Si Si O O O O O Si O O O O Si Si O O O O Hf O O Hf Hf O O Hf O O O Hf O O O O O O O O O Hf O O O Hf Hf O O Hf O Hf O O Hf O Hf O Hf O O O Hf O Hf Hf O O O O O Hf Hf O Hf Hf Hf Hf O O O O O O Hf O O O O Hf O O Lu O O W W O O W W O Lu O O O O O O O O O O W O W O O O O O", "tags": "01111011100000101111101111100001011011100010001001100011011011101101010121122121111122211211222211222111122221212111122222112112111111221122222211111111111111111111111111111", "positions_angstrom": [[4.499, 5.243, 7.922], [1.811, 2.875, 9.853], [5.104, 4.403, 11.948], [8.421, 9.475, 12.102], [2.976, 8.177, 11.725], [5.368, 9.921, 7.751], [6.073, 5.506, 12.583], [9.516, 0.095, 10.014], [9.77, 5.495, 10.798], [0.792, 3.009, 8.572], [7.914, 2.068, 6.298], [8.447, 5.785, 8.431], [2.76, 0.124, 5.557], [0.438, 2.083, 5.787], [8.798, 6.401, 9.915], [2.792, 8.955, 5.144], [2.447, 3.25, 14.868], [0.507, 9.17, 11.712], [1.486, 2.606, 15.988], [7.363, 6.508, 10.658], [9.195, 4.944, 17.608], [0.823, 3.657, 5.402], [3.423, 7.93, 10.218], [5.937, 1.178, 9.727], [9.346, 7.978, 9.951], [8.01, 2.031, 11.04], [1.431, 2.676, 11.424], [3.788, 9.513, 7.945], [1.086, 4.467, 7.853], [6.609, 2.054, 5.292], [2.963, 7.455, 5.975], [4.902, 7.264, 9.873], [4.731, 3.863, 5.667], [5.742, 2.93, 11.815], [4.173, 5.852, 9.386], [4.02, 1.155, 5.139], [2.667, 3.454, 13.304], [0.994, 6.948, 13.063], [6.142, 8.18, 12.315], [8.201, 5.135, 6.974], [9.337, 1.757, 5.544], [6.716, 5.608, 6.405], [0.062, 1.87, 11.594], [8.079, 3.522, 7.002], [2.84, 0.066, 7.176], [6.01, 0.874, 8.167], [4.503, 4.708, 10.476], [5.057, 2.26, 5.825], [9.622, 5.495, 6.204], [9.437, 1.661, 10.429], [6.454, 1.653, 11.179], [3.342, 8.028, 7.452], [1.396, 0.926, 5.097], [5.08, 5.308, 6.392], [1.605, 8.304, 12.576], [6.99, 6.776, 12.202], [7.493, 1.018, 7.488], [2.669, 2.103, 12.338], [3.928, 4.365, 13.057], [1.676, 6.366, 5.992], [2.681, 6.547, 9.626], [6.898, 9.556, 12.658], [9.831, 2.724, 9.271], [4.261, 6.503, 5.594], [3.361, 9.398, 9.507], [8.296, 6.946, 13.162], [0.707, 5.04, 6.341], [9.579, 9.245, 10.936], [0.707, 1.94, 7.369], [1.304, 4.016, 12.466], [5.08, 1.998, 7.438], [6.175, 0.378, 12.134], [9.037, 4.596, 23.364], [5.641, 10.163, 21.031], [9.137, 7.341, 20.924], [3.786, 2.01, 24.47], [7.286, 2.01, 24.471], [9.122, 7.968, 17.366], [5.535, 5.959, 24.844], [2.036, 8.806, 19.438], [3.702, 10.115, 19.264], [5.94, 0.752, 17.08], [1.922, 7.409, 20.956], [9.109, 8.662, 19.377], [0.282, 8.733, 23.088], [9.038, 3.154, 24.893], [3.785, 8.732, 23.085], [1.837, 2.045, 20.542], [7.296, 4.956, 19.458], [3.79, 6.01, 22.886], [3.949, 2.443, 19.186], [10.478, 3.022, 15.485], [7.28, 8.731, 23.086], [9.03, 9.845, 23.371], [7.284, 6.012, 22.886], [9.031, 0.71, 24.844], [2.069, 4.85, 21.256], [0.313, 6.06, 20.788], [5.533, 9.849, 23.374], [7.29, 3.482, 23.078], [2.035, 3.152, 24.887], [0.235, 0.787, 20.809], [5.613, 2.208, 20.998], [5.485, 3.819, 19.467], [9.036, 4.84, 21.239], [0.286, 6.013, 22.884], [5.538, 4.598, 23.363], [5.534, 0.714, 24.85], [0.282, 7.256, 24.474], [8.982, 10.073, 21.227], [3.784, 7.256, 24.474], [7.095, 2.456, 18.959], [9.03, 8.4, 24.898], [5.468, 4.902, 21.214], [8.908, 3.746, 19.382], [2.019, 10.081, 21.208], [7.262, 6.386, 20.84], [0.284, 2.009, 24.468], [2.033, 5.957, 24.84], [3.788, 3.481, 23.076], [2.034, 0.71, 24.841], [0.282, 0.762, 22.885], [7.228, 7.898, 19.419], [7.276, 1.068, 20.779], [7.28, 7.256, 24.475], [0.323, 4.447, 19.48], [2.199, 3.623, 19.304], [2.033, 9.844, 23.369], [5.336, 8.742, 19.44], [3.685, 6.277, 20.808], [5.421, 7.414, 21.013], [0.266, 9.985, 19.258], [9.126, 2.114, 20.677], [0.291, 7.285, 19.008], [3.792, 0.762, 22.887], [2.034, 8.399, 24.897], [3.829, 1.053, 20.669], [1.776, 2.988, 17.472], [7.281, 0.762, 22.888], [0.286, 3.482, 23.074], [5.531, 8.403, 24.903], [2.038, 4.596, 23.363], [9.034, 5.959, 24.842], [5.536, 3.156, 24.889], [10.004, 5.591, 12.849], [1.922, 8.887, 17.168], [7.722, 10.457, 19.013], [8.811, 2.736, 14.775], [7.913, 1.164, 17.544], [9.914, 6.469, 15.382], [1.557, 0.981, 15.793], [10.241, 6.318, 17.16], [5.473, 0.122, 15.447], [1.388, 5.797, 17.147], [8.529, 8.165, 15.243], [5.541, 8.334, 17.399], [3.69, 7.591, 19.187], [8.556, 4.045, 13.644], [6.982, 6.735, 15.643], [3.704, 4.936, 19.314], [2.168, 9.129, 13.904], [5.546, 5.126, 17.622], [5.267, 1.544, 14.549], [7.593, 2.58, 16.124], [9.415, 2.025, 18.002], [5.506, 6.638, 16.636], [8.386, 10.409, 16.421], [1.661, 9.673, 15.596], [3.852, 9.978, 15.596], [6.758, 9.618, 14.354], [10.491, 9.29, 15.277], [4.173, 6.596, 15.567], [8.776, 1.271, 13.902]]}, "structure_after_r2SCAN": {"cell_angstrom": [10.5, 10.5, 30.0], "elements": "O O Si O O O O O O Si Si O Si Si Si O O O Si O O O Si O O O Si Si O O Si O O O Si O Si O O Si O O O O O Si O Si O Si Si O O Si Si Si O O O O O Si O O O O Si Si O O O O Hf O O Hf Hf O O Hf O O O Hf O O O O O O O O O Hf O O O Hf Hf O O Hf O Hf O O Hf O Hf O Hf O O O Hf O Hf Hf O O O O O Hf Hf O Hf Hf Hf Hf O O O O O O Hf O O O O Hf O O Lu O O W W O O W W O Lu O O O O O O O O O O W O W O O O O O", "tags": "01111011100000101111101111100001011011100010001001100011011011101101010121122121111122211211222211222111122221212111122222112112111111221122222211111111111111111111111111111", "positions_angstrom": [[4.499, 5.243, 7.922], [1.84, 2.854, 9.823], [5.148, 4.278, 11.961], [8.492, 9.318, 12.086], [3.068, 8.092, 11.704], [5.368, 9.921, 7.751], [6.096, 5.38, 12.629], [9.575, -0.049, 9.984], [9.807, 5.332, 10.792], [0.792, 3.009, 8.572], [7.914, 2.068, 6.298], [8.447, 5.785, 8.431], [2.76, 0.124, 5.557], [0.438, 2.083, 5.787], [8.842, 6.273, 9.936], [2.792, 8.955, 5.144], [2.562, 2.818, 14.821], [0.579, 9.033, 11.693], [1.56, 2.202, 15.918], [7.4, 6.321, 10.666], [9.259, 4.431, 17.507], [0.823, 3.657, 5.402], [3.489, 7.886, 10.185], [5.941, 1.137, 9.731], [9.394, 7.836, 9.974], [8.078, 1.873, 11.029], [1.502, 2.527, 11.379], [3.788, 9.513, 7.945], [1.086, 4.467, 7.853], [6.609, 2.054, 5.292], [2.963, 7.455, 5.975], [4.964, 7.226, 9.832], [4.731, 3.863, 5.667], [5.827, 2.823, 11.823], [4.228, 5.801, 9.408], [4.02, 1.155, 5.139], [2.755, 3.187, 13.283], [1.068, 6.751, 12.948], [6.214, 8.028, 12.259], [8.201, 5.135, 6.974], [9.337, 1.757, 5.544], [6.716, 5.608, 6.405], [0.154, 1.692, 11.535], [8.079, 3.522, 7.002], [2.84, 0.066, 7.176], [6.01, 0.874, 8.167], [4.577, 4.652, 10.49], [5.057, 2.26, 5.825], [9.622, 5.495, 6.204], [9.501, 1.521, 10.395], [6.516, 1.539, 11.179], [3.342, 8.028, 7.452], [1.396, 0.926, 5.097], [5.08, 5.308, 6.392], [1.673, 8.129, 12.516], [7.035, 6.612, 12.2], [7.493, 1.018, 7.488], [2.776, 1.924, 12.211], [3.97, 4.164, 13.06], [1.676, 6.366, 5.992], [2.738, 6.493, 9.637], [6.969, 9.4, 12.614], [9.85, 2.644, 9.277], [4.261, 6.503, 5.594], [3.388, 9.368, 9.511], [8.358, 6.757, 13.138], [0.707, 5.04, 6.341], [9.649, 9.114, 10.928], [0.707, 1.94, 7.369], [1.362, 3.787, 12.517], [5.08, 1.998, 7.438], [6.257, 0.238, 12.108], [9.073, 4.003, 23.277], [5.692, 9.591, 20.948], [9.188, 6.77, 20.846], [3.821, 1.416, 24.383], [7.321, 1.417, 24.385], [9.155, 7.471, 17.311], [5.57, 5.365, 24.758], [2.069, 8.248, 19.376], [3.747, 9.555, 19.198], [6.012, 0.296, 17.005], [1.943, 6.826, 20.889], [9.142, 8.123, 19.315], [0.317, 8.139, 23.001], [9.074, 2.56, 24.807], [3.821, 8.138, 22.998], [1.886, 1.461, 20.471], [7.34, 4.42, 19.359], [3.825, 5.417, 22.799], [3.996, 1.882, 19.122], [10.575, 2.684, 15.422], [7.315, 8.137, 23.0], [9.066, 9.251, 23.284], [7.319, 5.418, 22.799], [9.066, 0.117, 24.757], [2.118, 4.263, 21.172], [0.349, 5.5, 20.704], [5.569, 9.255, 23.288], [7.326, 2.888, 22.991], [2.07, 2.558, 24.801], [0.271, 0.23, 20.733], [5.672, 1.636, 20.898], [5.533, 3.27, 19.353], [9.069, 4.266, 21.15], [0.321, 5.419, 22.798], [5.574, 4.005, 23.276], [5.57, 0.12, 24.764], [0.318, 6.662, 24.388], [9.016, 9.501, 21.143], [3.82, 6.663, 24.387], [7.168, 1.923, 18.86], [9.065, 7.806, 24.812], [5.511, 4.317, 21.122], [8.958, 3.214, 19.289], [2.051, 9.499, 21.132], [7.305, 5.824, 20.763], [0.319, 1.415, 24.381], [2.069, 5.363, 24.754], [3.823, 2.887, 22.989], [2.069, 0.116, 24.754], [0.317, 0.168, 22.798], [7.269, 7.364, 19.377], [7.326, 0.505, 20.694], [7.316, 6.662, 24.388], [0.375, 3.9, 19.399], [2.257, 3.062, 19.268], [2.069, 9.25, 23.282], [5.36, 8.16, 19.378], [3.723, 5.7, 20.73], [5.454, 6.831, 20.944], [0.3, 9.435, 19.193], [9.174, 1.553, 20.576], [0.327, 6.737, 18.919], [3.827, 0.168, 22.8], [2.069, 7.806, 24.81], [3.88, 0.482, 20.592], [1.869, 2.55, 17.405], [7.317, 0.168, 22.801], [0.321, 2.888, 22.987], [5.566, 7.809, 24.816], [2.073, 4.002, 23.276], [9.07, 5.365, 24.756], [5.572, 2.562, 24.802], [10.077, 5.368, 12.866], [1.97, 8.424, 17.137], [7.798, 9.938, 18.904], [8.897, 2.424, 14.733], [7.997, 0.669, 17.452], [9.944, 6.041, 15.287], [1.554, 0.57, 15.772], [10.284, 5.833, 17.069], [5.44, -0.187, 15.37], [1.43, 5.34, 17.008], [8.543, 7.77, 15.218], [5.54, 7.71, 17.37], [3.703, 7.03, 19.142], [8.616, 3.784, 13.662], [7.028, 6.269, 15.532], [3.757, 4.383, 19.216], [2.237, 8.889, 13.874], [5.603, 4.54, 17.482], [5.108, 1.257, 14.545], [7.677, 2.116, 16.061], [9.515, 1.497, 17.914], [5.55, 6.071, 16.519], [8.461, 9.917, 16.32], [1.704, 9.266, 15.591], [3.884, 9.545, 15.626], [6.776, 9.404, 14.299], [10.558, 8.817, 15.244], [4.217, 6.045, 15.45], [8.903, 1.005, 13.791]]}, "run_times": ["melt and quench of 2 cells with the learned potential PET-MAD, 64 runs (173 atoms): 2,756 to 6,761 s each on 4 vCPUs (AMD EPYC, Intel Xeon).", "r²SCAN relaxation, 127 runs (173 atoms): 136 to 1,190 s each on 16 vCPUs (AMD EPYC, Intel Xeon).", "HSE06 single point, 4 runs (173 atoms): 491 to 932 s each on 16 vCPUs (AMD EPYC, Intel Xeon)."]}